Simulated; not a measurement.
{"step": "CH3NCCH2* → CH2CNCH2* + H*", "face": "RuAl(100)", "about": "Part of a network of reactions for the thermal atomic layer deposition of RuAl on itself. The slab was cut from the crystal at rev-vdW-DF2's lattice (a = 2.993 Å), and is 8.8 Å thick, with its lowest 57% of atoms held and Al outermost. In rev-vdW-DF2 it had the lowest surface energy of 8 endings of 5 low-index faces that aren't polar, each in its smallest cell, at chemical potentials midway between those of the film's equilibria with its two neighbouring solids. In rev-vdW-DF2's tests of this slab with Cl, CO and an adatom, a finer k-mesh than the energies' moved an energy of adsorption by up to 0.02 eV (0.9%), a wider cell (where the site was the same) by 0.02 eV (0.9%), and more held layers by 0.02 eV (1.2%), where the percentages are of those energies' mean size.", "method": "Plane-wave PAW DFT in our DFT code. rev-vdW-DF2 made the structures and vibrations, from starts that learned potentials proposed, and r²SCAN+rVV10, optB88-vdW and RPBE are single points on those structures. optB88-vdW is close kin to rev-vdW-DF2, so their agreement shows little, and RPBE has no dispersion, so it binds large fragments too weakly. A star marks what is adsorbed. Each fragment is alone in its cell on a clean face, where a film that grows is crowded and rough. Energies are electronic, with no zero-point energy unless they say so. The slab is Al48Ru36, with its lowest 48 atoms held, in a cell of 1.07 nm² by 25 Å, with a dipole correction. Its k-mesh is 2×2 shifted for structures and 3×3 for energies, which are extrapolated from a Gaussian smearing of 0.2 eV. Each energy had a search for lower electronic states. rev-vdW-DF2's also tested for a magnet, and the other methods have spin only where it found one. Wavenumbers are with the slab held still, so by the reduced mass the stretch of a bond to one of its atoms is too low, by up to about half where that atom is much the lighter. Reactants and products are each at their lowest found, and apart, from runs that aren't among those timed here. Free molecules and solids were relaxed in rev-vdW-DF2 too, in cells and meshes of their own, and each method has one cutoff for them and the slab. Atoms count as bonded within 1.22 times the sum of their covalent radii plus 0.1 Å, and hollows of different stacking aren't told apart.", "search": "The learned potential PET-MAD began 18 scans and 40 guesses with the bonds half made, and refined the lowest, which it also tried at 24 other places. Another learned potential climbed from 32 copies of the lowest tops. DFT tried 3 of the lowest paths, and a lower one may exist. Moves between sites and conformers are taken to be faster than the step. One calculator jumped between all these structures, which is the likely cause of any warning on its trajectory's energy.", "known_errors": ["Against 15 barriers of small molecules on Ru, Rh, Ir and NiAl, derived from measurements (three are those of functionals that match molecular beams, one of them RPBE), the mean absolute error was 0.41 eV (46% of the mean size) in rev-vdW-DF2, 0.50 (55%) in r²SCAN+rVV10, 0.35 (39%) in optB88-vdW and 0.16 (18%) in RPBE. On average rev-vdW-DF2 put the 7 from the gas 0.56 eV (77%) too low, the 5 splittings on the surface 0.29 eV (31%) too low and the 3 recombinations 0.28 eV (22%) too high. In rev-vdW-DF2, 29 differences between them of over 0.2 eV (0.87 on average) were 58% off, and 86% had the right sign. So rev-vdW-DF2 missed our pass mark (0.2 eV and 25%, with differences under 50% off and 85% right in sign). RPBE met it. Trends between faces are barely tested. No measured case had a halogen, a precursor or a large ligand, or was on Mo or a silicide.", "A random 162 steps were searched again on PET-MAD alone, about three times as hard and from another seed. In rev-vdW-DF2 its top was over 0.1 eV lower (about 14% of a typical barrier) in 24, and that much higher in 11. Only 10 of the lower ones were converged saddles that lead to the products, and those were at most 0.5 eV lower.", "As a test of the program alone, VASP made r²SCAN+rVV10 single points on the same structures for 1099 steps of smaller fragments without spin. Its barriers differed from our DFT code's by a mean 0.004 eV (0.6% of their mean size), and by at most 0.03."], "outcome": "The top is a saddle that was converged on DFT's forces, with a negative curvature along its mode. DFT relaxations from its two sides gave the structures before and after it. Those could stop at 0.05 eV/Å, so either may be a shelf and no true minimum.", "top_above_the_reactants_eV": {"rev-vdW-DF2": 1.06, "r²SCAN+rVV10": 1.2, "optB88-vdW": 1.01, "RPBE": 1.0, "range": "0.20 eV, 19% of their mean size (0.19 eV without RPBE)"}, "top_above_the_free_molecule_eV": {"rev-vdW-DF2": -1.43, "r²SCAN+rVV10": -1.28, "optB88-vdW": -1.57, "RPBE": -0.61, "range": "0.96 eV, 79% of their mean size (0.29 eV without RPBE)", "signs": "agree"}, "reaction_energy_eV": {"rev-vdW-DF2": 0.21, "r²SCAN+rVV10": 0.41, "optB88-vdW": 0.14, "RPBE": 0.28, "range": "0.27 eV, 104% of their mean size (0.27 eV without RPBE)", "signs": "agree"}, "rates": {"about": "By transition-state theory, at kT/h over the highest in free energy of the top and the two sides, with no tunnelling, diffusion or count of equivalent paths. Where two fragments meet, a constant is per site, and is to be multiplied by both coverages. The adsorbate's atoms vibrate harmonically on a rigid slab, with imaginary modes and those under 50 cm⁻¹ raised to that, which understates the entropy of what is loosely bound.", "°C": [200, 300, 400], "forward": {"rev-vdW-DF2_zero_point_change_to_the_top_eV": -0.14, "rev-vdW-DF2_prefactor_over_the_top_at_300_°C_per_s": "8.9e+12", "log10_rate_constant_per_s": {"rev-vdW-DF2": [3.1, 4.9, 6.1], "r²SCAN+rVV10": [1.6, 3.7, 5.1], "optB88-vdW": [3.7, 5.3, 6.5], "RPBE": [3.7, 5.4, 6.6], "range": [2.1, 1.7, 1.5], "range_without_RPBE": [2.1, 1.6, 1.4]}}, "backward": {"rev-vdW-DF2_zero_point_change_to_the_top_eV": -0.02, "rev-vdW-DF2_prefactor_over_the_top_at_300_°C_per_s": "4.5e+13", "log10_rate_constant_per_s": {"rev-vdW-DF2": [4.8, 6.4, 7.5], "r²SCAN+rVV10": [5.4, 6.9, 8.0], "optB88-vdW": [4.6, 6.2, 7.4], "RPBE": [6.1, 7.5, 8.5], "range": [1.5, 1.3, 1.1], "range_without_RPBE": [0.8, 0.7, 0.6]}}, "from_the_gas": {"about": "Of an ideal gas that is trapped at every collision, and then either leaves or takes this step, on 15 sites a nm².", "collisions_per_site_and_s_at_10_Pa": [11000.0, 9900.0, 9100.0], "log10_chance_per_collision": {"rev-vdW-DF2": [0.0, 0.0, 0.0], "r²SCAN+rVV10": [0.0, 0.0, 0.0], "optB88-vdW": [0.0, 0.0, 0.0], "RPBE": [0.0, -0.2, -0.7], "range": [0.0, 0.2, 0.7], "range_without_RPBE": [0.0, 0.0, 0.0]}}}, "in_rev-vdW-DF2": {"apart": {"CH3NCCH2*": "C to 1 Al (×2); N to 1 Al", "CH2CNCH2*": "C to 1 Al (×3); N to 1 Al", "H*": "H to 1 Al"}, "along_the_path": {"before": {"eV_against_the_top_on_the_structures_mesh": -1.05, "parting_C6–H7_Å": 1.11, "bonded": "C to 1 Al (×2); N to 1 Al"}, "top": {"eV_against_the_top_on_the_structures_mesh": 0.0, "parting_C6–H7_Å": 1.82, "bonded": "C to 1 Al; N to 1 Al; H to 1 Al"}, "after": {"eV_against_the_top_on_the_structures_mesh": -0.03, "parting_C6–H7_Å": 2.46, "bonded": "C to 1 Al; N to 1 Al; H to 1 Al"}}, "at_the_top": {"bonds_to_the_slab_Å": {"C4–Al(s)": [2.03], "N5–Al(s)": [1.97], "H7–Al(s)": [1.7]}, "own_bonds_Å": {"C1–H2": 1.09, "C1–H3": 1.1, "C1–C4": 1.35, "C4–N5": 1.45, "N5–C6": 1.32, "C6–H8": 1.09, "C6–H9": 1.09}, "bader_charge_e": -1.71, "bader_charges_e": {"C1": -0.09, "H2": 0.0, "H3": 0.0, "C4": -0.3, "N5": -1.39, "C6": 0.57, "H7": -0.59, "H8": 0.04, "H9": 0.06}, "work_function_eV": {"clean": 3.36, "with_it": 3.6}, "largest_move_of_a_slab_atom_Å": 0.22, "wavenumbers_cm-1": "308i 72 147 177 252 299 356 386 461 573 659 715 831 846 860 982 1085 1178 1317 1369 1434 1512 1559 2999 3012 3093 3110", "structure_Å": "C1 0.00 0.00 3.29; H2 0.48 0.98 3.37; H3 -0.31 -0.47 4.23; C4 -0.21 -0.55 2.08; N5 -0.83 -1.85 1.97; C6 -0.43 -2.84 2.75; H7 0.91 -3.72 1.89; H8 -0.99 -3.78 2.73; H9 0.23 -2.66 3.60; Al(s) 0.18 0.14 0.21; Al(s) -1.45 -2.24 0.14; Al(s) 1.05 -3.93 0.21"}}, "notes": ["No barrier was sought between the gas and its adsorbed state."], "run_times": ["a search for a fragment's poses with the learned potential PET-MAD (93 atoms): 428 s on 16 vCPUs (AMD EPYC).", "a search for a step's saddles with the learned potential PET-MAD (93 atoms): 956 s on 16 vCPUs (AMD EPYC).", "rev-vdW-DF2 search for a saddle and its ends in our DFT code, with the learned potential PET-MAD choosing the steps, 2 runs (93 atoms): 546 to 566 s each on 16 vCPUs (AMD EPYC, Intel Xeon).", "rev-vdW-DF2 relaxation of a slab in our DFT code (84 atoms): 28 s on 16 vCPUs (AMD EPYC).", "rev-vdW-DF2 single point on a slab in our DFT code, with a search for lower electronic states, 3 runs (84 to 93 atoms): 19 to 318 s each on 16 vCPUs (AMD EPYC, Intel Xeon).", "r²SCAN+rVV10 single point on a slab in our DFT code, with a search for lower electronic states, 2 runs (84 to 93 atoms): 89 to 114 s each on 16 vCPUs (AMD EPYC).", "optB88-vdW single point on a slab in our DFT code, with a search for lower electronic states, 2 runs (84 to 93 atoms): 42 to 50 s each on 16 vCPUs (AMD EPYC).", "RPBE single point on a slab in our DFT code, with a search for lower electronic states, 2 runs (84 to 93 atoms): 21 to 46 s each on 16 vCPUs (AMD EPYC, Intel Xeon).", "searches for saddles and their ends with a learned potential, and not DFT (93 atoms): 7 s on one shared H100.", "rev-vdW-DF2 force constants of an adsorbate by finite differences in our DFT code, 2 runs (93 atoms): 270 to 478 s each on 16 vCPUs (AMD EPYC)."]}